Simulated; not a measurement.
{"formula": "NaTa3O8", "space_group": "Ibam", "property": "doping limits", "method": {"name": "r²SCAN supercells of the charged native defects, at one k-point, corrected for their size, and set against HSE06's band edges", "program": "VASP 6.6.1, with our DFT code for the band edges and the permittivity, and pydefect 0.10.1 for the correction", "known_error": "Where two crystals' limits differed by 0.75 eV or more, the one with the lower value had reached the higher measured carrier density in 26 of 26 p-type pairs, mostly against three oxides, and 36 of 47 n-type ones, and in wide gaps the limits can be too hopeful by 0.7 eV or more."}, "notes": ["The limits are from vacancies of Na, Ta and O; interstitial Na, Ta and O; the antisites O on Na, O on Ta, Na on O, Ta on O, Ta on Na and Na on Ta. Net charges are in brackets, with any spin. With its electrons paired, each is taken at its usual charges, or, if it has none, at growing charges of both signs, up to one that is too great for it, and beyond 4 only as far as its ions' full charges lead. Unpaired electrons are tried where one of those states has a level for them. A listed state needn't be the defect's stable one anywhere in the gap, and at a high charge may include carriers that the host traps beside it. The supercell has 96 atoms, and its images lie 10.1 Å apart. There, at one mean-value k-point, away from Γ, VASP relaxed 94 defect structures with PBEsol, and then, with r²SCAN, each defect's best at each charge that it held. A relaxation stops, often at its first step in the second functional, once it is predicted to gain under 4 meV more in the first or 8 meV in the second, and that gain is counted. One that runs out of steps may have up to 50 meV left. The size correction (after Kumagai and Oba) uses a static permittivity of 22 to 74 by axis.", "A limit is the Fermi level at which the first of these native defects costs nothing, and says nothing of whether a dopant dissolves or is shallow.", "The remaining notes are on the crystal's structure and ground state.", "A real form can lie above another if it is made at high pressure or temperature. DFT can also misrank two forms, as r²SCAN puts rutile above anatase, and hcp Co above bcc.", "In a wide-gap oxide of Ti, V, Nb, Ta, Mo or W, the gap in r²SCAN is typically 0 to 15% below the measured edge of absorption, by our tests."], "caution": "The crystal's structure or ground state is in some doubt; see the notes after the results.", "values": {"host_band_gap_eV": 4.23, "p_type_limit_above_valence_band_eV": 1.69, "n_type_limit_below_conduction_band_eV": 0.14, "growth_for_these_limits": "the best for each doping"}, "structure": {"cell": {"a": 7.244, "b": 10.411, "c": 7.024}, "sites": [["Na", "4a", 0, 0, 0.25], ["Ta", "4b", 0.5, 0, 0.25], ["Ta", "8j", 0.2395, 0.2628, 0], ["O", "8j", 0.0112, 0.8272, 0], ["O", "8j", 0.115, 0.4298, 0], ["O", "16k", 0.1947, 0.358, 0.2968]], "relaxed_in": "r²SCAN", "starting_structure": "a measured one from the Crystallography Open Database"}, "ground_state": {"method": "r²SCAN", "program": "our DFT code", "energy_above_hull_meV_per_atom": 8, "magnetic_order": "none"}, "notes_on_the_results": {"notes": ["Aligned by the mean electrostatic potential, HSE06's valence-band top lies 0.71 eV below r²SCAN's, and its conduction-band bottom 0.33 eV above r²SCAN's, whose gap is 3.20 eV with the supercell's settings. These values leave out spin–orbit coupling, which hardly changes the ground state's gap. HSE06 can make a gap this wide too narrow, and both limits too hopeful. In our tests the limits were up to 0.7 eV too hopeful in main-group oxides and nitrides, and the gaps fell shortest in salts, while those of titanates and a tantalate were about right. The chemical potentials are bounded by the crystal's competing phases, calculated in our DFT code with r²SCAN at 0 K, and by O₂ at 1000 K and 1 bar, with free energies from CODATA and the NIST-JANAF tables. Any lower form of its own formula is ignored. These energies put the crystal 6 meV per atom above its competing phases of other formulas, which is within the functional's error, so it is taken as level with them, which narrows the chemical potentials' range or fixes them.", "p-type limit: 1.69 eV, counted from the valence-band top into the gap. With the Fermi level there, the O vacancy (2+) costs nothing. This is with chemical potentials, counted from the elements at 0 K, of −3.27 eV for Na, −8.07 eV for Ta and −1.10 eV for O, in equilibrium with O₂ gas at 1000 K and 1 bar, solid Ta₂O₅ (structure by analogy) and solid Na₂Ta₄O₁₁ from the Materials Project.", "In that growth, with the Fermi level at the valence-band top, the formation energies, in the order in which the donors would pin it, are −3.39 eV for the O vacancy (2+), −6.34 eV for Ta on Na (4+), −9.32 eV for Ta on O (7+), −3.37 eV for Na on O (3+), −5.08 eV for interstitial Ta (5+), −5.85 eV for Ta on O (6+, spin 1/2), −2.36 eV for interstitial Ta (4+, spin 1/2), −2.63 eV for Ta on O (5+), 0.07 eV for interstitial Na (+), 0.66 eV for Ta on O (4+, spin 1/2), 0.53 eV for Na on O (2+, spin 1/2), 1.92 eV for O on Na (2+, spin 1/2), 3.15 eV for O on Na (3+), 4.44 eV for O on Ta (4+, spin 1/2), 3.86 eV for Ta on O (3+), 4.95 eV for O on Ta (3+, spin 1), 2.74 eV for O on Na (+), 5.82 eV for O on Ta (2+, spin 1/2), 7.49 eV for Ta on O (2+, spin 1/2), 3.81 eV for Na on O (+), 7.54 eV for O on Ta (+, spin 1) and 11.37 eV for Ta on O (+). Where a defect costs more at a greater charge, by these energies it never takes that charge with the Fermi level in the gap. Around the O vacancy (2+), one O atom nearby moves 1.2 Å, to lie between two empty sites, and then has 2 Ta at 1.93 Å.", "n-type limit: 0.14 eV, counted from the conduction-band bottom into the gap. With the Fermi level there, the Na vacancy (−) costs nothing. By HSE06's edges that is too near the edge to tell whether n-type doping is hindered. This is with chemical potentials, counted from the elements at 0 K, of −1.79 eV for Na, −0.66 eV for Ta and −4.06 eV for O, in equilibrium with solid Ta₂O₅ (structure by analogy), solid Na₂Ta₄O₁₁ from the Materials Project and solid NaTa₄O₈ from the Materials Project. The limit depends on how stable solid Ta₂O₅ really is, for which only a predicted structure was used.", "In that growth, with the Fermi level at the conduction-band bottom, the formation energies, in the order in which the acceptors would pin it, are −0.14 eV for the Na vacancy (−), 2.66 eV for Na on Ta (4−), 3.91 eV for the Ta vacancy (5−), 3.29 eV for O on Na (3−), 2.80 eV for interstitial O (2−), 6.30 eV for the Ta vacancy (4−, spin 1/2), 5.40 eV for Na on Ta (3−, spin 1/2), 10.20 eV for O on Ta (5−), 4.41 eV for O on Na (2−, spin 1/2), 12.04 eV for O on Ta (4−, spin 1/2), 12.39 eV for O on Ta (3−), 5.01 eV for interstitial O (−, spin 1/2), 5.65 eV for O on Na (−), 14.25 eV for O on Ta (2−, spin 1/2) and 16.84 eV for O on Ta (−). For O on Ta (7−) there is only a rough estimate from PBEsol, by which it would pin the Fermi level later. Around the Na vacancy (−), its 8 nearest O (at first 2.52 to 2.68 Å away) move about 0.1 Å outwards.", "Interstitial Na (2+) and O on Na (4+) are left out, since each doesn't hold that charge here, and takes electrons from the valence band or from distant atoms. Na on O (−) and Ta on O (−) are left out, since each doesn't hold that charge here, and gives electrons to the conduction band or to distant atoms. Whether a defect holds a charge was tested only in PBEsol or r²SCAN, so a state that is left out might be held with the Fermi level between r²SCAN's band edge and HSE06's. The n-type limit lies beyond r²SCAN's own band edge, so such a state could pin the Fermi level sooner. A hole or an electron in a wide orbital that is made of a band's own states is taken to move with that band's edge from r²SCAN to HSE06. The formation energies above include that change, which is 1.42 eV for O on Na (3+).", "The remaining notes are on the crystal's structure and ground state.", "The crystal lies 8 meV per atom above another structure of this formula, one built by analogy with a form of LiTa₃O₈, in space group C2/c."]}, "run_times": {"this_property": ["Our DFT code, r²SCAN single point (24 atoms, 48 k-points): 17 s on 4 vCPUs (Intel Xeon Platinum 8488C).", "Our DFT code, HSE06 single point with band energies (24 atoms, 3×3×3 k-mesh, bands at 3 k-points): 69 s on 16 vCPUs (Intel Xeon).", "Our DFT code, r²SCAN single point with band energies (24 atoms, 4×4×4 k-mesh, bands at 4 k-points): 18 s on 4 vCPUs (Intel Xeon).", "Our DFT code, r²SCAN DFPT Γ-point phonons, permittivity and Born charges with their ground state (24 atoms, 48 k-points, further k-points of its own for the field's response): 2.7 min on 4 vCPUs (Intel Xeon 6975P-C).", "pydefect, finite-size charge corrections, 133 runs: 2 to 4 s each on 4 vCPUs, summing to 5.4 min.", "Its runs, timed or not, include those on the perfect crystal, and any on an element, but not those behind its hull of competing phases."]}}